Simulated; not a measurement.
{"formula": "V3MoMn2", "space_group": "P4/mmm", "property": "Bader charges", "method": {"name": "r²SCAN, with Bader's analysis of the density", "program": "our DFT code", "known_error": "In our tests on over 100 crystals, our DFT code's and VASP's mean charges of an element differed by 0.01 e in the median, and by about 0.3 e at most, in perchlorates, where our DFT code's match a calculation with all the electrons."}, "notes": ["A Bader charge is not an oxidation state: in a salt it's usually smaller, and in an alloy it also counts how the atoms share the space.", "Our own script averages the atoms' charges, and gives any maximum of the density on a bond between two like atoms of a non-metal or metalloid to those atoms.", "Electrons between the atoms, as in an electride, count as an atom's unless the density has a maximum there.", "The remaining notes are on the crystal's structure and ground state.", "r²SCAN can give a metal moments that are too large, or that the real one lacks, and can choose the wrong order.", "r²SCAN's large moments on V made several metals' volumes over 5% too large in our tests."], "values": {"mean_charges_e": {"V": 0.6, "Mo": -0.74, "Mn": -0.53}, "mean_basin_volumes_Å3": {"V": 11.4, "Mo": 17.9, "Mn": 15.0}}, "structure": {"cell": {"a": 3.02, "c": 9.005}, "sites": [["V", "1a", 0, 0, 0], ["V", "2g", 0, 0, 0.3315], ["Mo", "1d", 0.5, 0.5, 0.5], ["Mn", "2h", 0.5, 0.5, 0.1616]], "relaxed_in": "r²SCAN", "starting_structure": "a calculated one from the Alexandria database"}, "ground_state": {"method": "r²SCAN", "program": "our DFT code", "energy_above_hull_meV_per_atom": 26, "magnetic_order": "antiferromagnetic"}, "run_times": {"this_property": ["Our DFT code, r²SCAN single point with Bader charges (12 atoms, 512 k-points, spin-polarised): 35 s on 16 vCPUs (AMD EPYC)."]}}